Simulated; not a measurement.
{"formula": "NiIn4", "space_group": "Im-3m", "property": "optical response and colour of a metal", "method": {"name": "r²SCAN", "program": "dft", "known_error": "In our tests on 21 metals, its reflectance near 633 nm missed the measured one by 4 percentage points in the median, but by 19 to 28 in copper, TiN and AuAl₂, and in an earlier test by 38 in VN."}, "notes": ["The spectrum is that of independent particles, without local fields or spin–orbit coupling. The free electrons' damping isn't calculated, but taken as 0.1 eV. The transitions between bands are smeared by 0.1 eV, and their lifetimes, which would smooth peaks and dips, are left out.", "A reflectance is a flat surface's at normal incidence, and the colour is that of its mirror reflection in daylight. They and ε are means over polarisations. The film is free-standing and has that mean ε, and the sunlight is AM1.5G. The sphere is far smaller than the wavelength, and a value for a range is a mean over photon energy.", "The lowest plasmon is taken as the first energy at which ε₁ rises through zero with an ε₂ under 2, or under 5 if that zero is sharp. The strongest peak of energy loss can lie far higher. Over 8 eV ε₁ often grazes zero, so the plasmon can be many eV wide, and another zero could have counted. Its energy hasn't been tested against measurement."], "values": {"unscreened_plasma_energy_of_free_electrons_eV": 7.63, "lowest_plasmon_eV": 11.84, "interband_onset_eV": null, "reflectance_percent": {"450 nm": 67, "550 nm": 64, "633 nm": 71, "650 nm": 73}, "permittivity_at_633_nm": {"ε1": -14, "ε2": 14}, "interband_ε2": {"0.5 eV": 53, "0.75 eV": 40, "1 eV": 23, "1.25 eV": 17, "1.5 eV": 16, "2 eV": 13, "3 eV": 11, "5 eV": 3.5}, "plasmonic_quality_−ε1/ε2_at_633_nm": 0.96, "colour_CIELAB": {"L*": 85, "a*": 3, "b*": -1, "C*": 3}, "sunlight_absorbed_by_an_opaque_piece_percent": 24, "daylight_through_a_10_nm_film_percent": 24, "absorption_of_a_small_sphere_in_water_um2_per_um3": {"400 to 700 nm": 15, "700 to 1350 nm": 3.0}, "mean_interband_ε2_from_800_to_2500_nm": 28}, "structure": {"cell": {"a": 6.112}, "sites": [["Ni", "2a", 0, 0, 0], ["In", "8c", 0.25, 0.25, 0.25]], "relaxed_in": "r²SCAN", "starting_structure": "a calculated one from the Alexandria database"}, "ground_state": {"method": "r²SCAN", "program": "dft", "energy_above_hull_meV_per_atom": 55, "magnetic_order": "none"}, "notes_on_the_results": {"notes": ["With the transitions between bands, the lowest plasmon lies at 11.84 eV, where the mean ε₁ rises through zero and ε₂, with the free electrons' part, is 0.37.", "The mean ε₂ of the transitions between bands is already over 1 at 0.3 eV, the lowest energy that is looked at, so no onset is given. A clear window, in which it stays under 1 just above the plasmon, is looked for only where the plasmon lies under 5 eV.", "The absorption of a small sphere of it in water has no strong, clear peak between 0.5 and 5 eV, but rises to 137 μm² per μm³ by 5 eV. The sphere's plasmon needs ε₁ near −3.5 and a small ε₂."]}, "run_times": {"this_property": ["r²SCAN single point with independent-particle optics (5 atoms, 8×8×8 k-mesh, 74 bands, k·p interpolation between the k-points): 63 s on 4 vCPUs (Intel Xeon)."]}}